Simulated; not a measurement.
{"formula": "CaY2Te4", "space_group": "P2/m", "property": "band gap", "method": {"name": "HSE06, without phonons or spin–orbit coupling, but for the values that name the coupling", "program": "dft", "known_error": "In our tests on 150 semiconductors to which it gave 1 to 4 eV, HSE06 missed the measured gap by 0.3 eV on average, and was up to about 1 eV too narrow in ionic ones."}, "notes": ["The change that spin–orbit coupling makes to the gap is from HSE06 made self-consistent with it.", "In our tests on 16 gaps under 4 eV, HSE06 with the coupling was 0.2 eV narrower than measured on average, and it can be 1 eV narrower in an ionic crystal."], "values": {"band_gap_eV": 1.22, "gap_type": "direct", "valence_top_at": "Γ", "conduction_bottom_at": "Γ", "least_direct_gap_eV": 1.22, "band_gap_with_spin_orbit_eV": 0.91, "least_direct_gap_with_spin_orbit_eV": 0.91}, "structure": {"cell": {"a": 7.498, "b": 4.386, "c": 7.654, "beta": 108.14}, "sites": [["Ca", "1a", 0, 0, 0], ["Y", "1f", 0, 0.5, 0.5], ["Y", "1g", 0.5, 0, 0.5], ["Te", "2m", 0.2474, 0, 0.7409], ["Te", "2n", 0.2597, 0.5, 0.2526]], "relaxed_in": "r²SCAN+rVV10", "starting_structure": "a calculated one from the Materials Project"}, "ground_state": {"method": "r²SCAN+rVV10", "program": "dft", "energy_above_hull_meV_per_atom": 13, "band_gap_eV": 0.88, "band_gap_with_spin_orbit_eV": 0.59, "magnetic_order": "none"}, "run_times": {"this_property": ["HSE06 single point with band energies (7 atoms, 54 k-points, bands at 3 k-points): 20 s on 16 vCPUs (AMD EPYC).", "HSE06 single point (7 atoms, 16 k-points): 9 s on 16 vCPUs (AMD EPYC).", "HSE06+SOC single point (7 atoms, 16 k-points): 29 s on 16 vCPUs (AMD EPYC).", "Together these used 15 vCPU-minutes."]}}